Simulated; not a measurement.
{"formula": "MgHg4S5", "space_group": "I-4m2", "property": "pair of antisites", "of": {"defect": "Hg and Mg on each other's sites", "charge": 0}, "method": {"name": "r²SCAN+rVV10 supercell, relaxed in a fixed cell", "program": "dft", "known_error": "It wasn't checked against measurement; in our tests larger cells changed it by up to 0.52 eV, and may change it by more where the two atoms aren't neighbours or leave their sites."}, "notes": ["Two nearby atoms of unlike elements, from among Hg and Mg, were exchanged in a supercell of 90 atoms that repeats every 12.4 Å, and all atoms were relaxed in the fixed cell.", "Only the neutral defect was calculated, though in a crystal with a gap a charged one may cost less.", "An element's sites are numbered in the order in which the structure lists them.", "The values leave out spin–orbit coupling."], "caution": "The crystal's structure or ground state is in some doubt; see the notes after the results.", "values": {"energy_to_exchange_two_nearby_atoms_eV": 0.03}, "structure": {"cell": {"a": 4.144, "c": 29.047}, "sites": [["Mg", "2a", 0, 0, 0], ["Hg", "4e", 0, 0, 0.1988], ["Hg", "4e", 0, 0, 0.4037], ["S", "2c", 0, 0.5, 0.25], ["S", "4f", 0, 0.5, 0.0448], ["S", "4f", 0, 0.5, 0.6476]], "relaxed_in": "r²SCAN+rVV10", "starting_structure": "a calculated one, made by putting other elements into a structure from the Materials Project or the Crystallography Open Database and relaxing it with the learned potential PET-OMat"}, "ground_state": {"method": "r²SCAN+rVV10", "program": "dft", "energy_above_hull_meV_per_atom": 50, "magnetic_order": "none"}, "notes_on_the_results": {"notes": ["The cheapest pair is Hg2–Mg (4.05 Å), whose exchange takes 0.03 eV.", "The mean distance to the atoms that were nearest to each site goes from 2.55 to 2.45 Å with Mg on Hg2's site (4 S) and from 2.45 to 2.56 Å with Hg on Mg's site (4 S).", "The crystal's gap in r²SCAN+rVV10 is 0.37 eV, and the swap leaves no level deep in it, and no free electrons or holes.", "A learned potential (PET-OMat) gave DFT its first guesses, and found no other low minimum by pushing the atoms around this pair, leaving aside any in which it goes back. Also relaxed: Hg1–Mg (5.77 Å), 0.03 eV higher.", "The remaining notes are on the crystal's structure and ground state.", "In r²SCAN+rVV10, a gap as narrow as this crystal's is often half the real one, or less."]}, "run_times": {"this_property": ["The learned potential PET-OMat, relaxations of a supercell with an antisite pair (90 atoms, 2 defect positions): 36 s on 16 vCPUs (Intel Xeon).", "r²SCAN+rVV10 relaxation in a fixed cell (90 atoms, 9 k-points, 4 steps): 87 s on 16 vCPUs (Intel Xeon Platinum 8488C).", "r²SCAN+rVV10 relaxation in a fixed cell, 2 runs (90 atoms, 9 k-points, 4 steps): 6 s each on one H100 GPU.", "r²SCAN+rVV10 single point, 2 runs (90 atoms, 9 k-points, spin-polarised): 7 to 8 s each on one H100 GPU.", "r²SCAN+rVV10 single point, 4 runs (90 atoms): from 56 s to 3.0 min (both of those: 3×3×3 k-mesh) on 16 vCPUs, summing to 6.6 min.", "r²SCAN+rVV10 single point (10 atoms, 81 k-points): 10 s on 4 vCPUs (Intel Xeon Platinum 8488C).", "Together these used 2.3 vCPU-hours and 28 s of an H100.", "Its runs, timed or not, include those on the perfect crystal."]}}